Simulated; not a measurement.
{"formula": "NbP2O7", "space_group": "P2_1", "property": "band gap", "method": {"name": "HSE06, without phonons or spin–orbit coupling", "program": "dft", "known_error": "In our one test on a magnet of a 4d or 5d metal HSE06's gap was about 2 eV wider than the measured one, and in 44 magnetic insulators of 3d metals it missed by 0.7 eV on average."}, "notes": ["An atomic sphere holds only a third to three quarters of a 4d or 5d ion's spin.", "The remaining notes are on the crystal's structure and ground state.", "r²SCAN can choose the wrong magnetic order, or give one to a crystal that really has none."], "caution": "Some of these results are doubtful; see the notes after them.", "structure": {"cell": {"a": 5.024, "b": 8.352, "c": 7.019, "beta": 106.59}, "sites": [["Nb", "2a", 0.2066, 0, 0.2244], ["P", "2a", 0.2398, 0.7291, 0.6016], ["P", "2a", 0.3948, 0.3168, 0.014], ["O", "2a", 0.0034, 0.1695, 0.3268], ["O", "2a", 0.1682, 0.4415, 0.9747], ["O", "2a", 0.1368, 0.8268, 0.415], ["O", "2a", 0.2848, 0.1478, 0.011], ["O", "2a", 0.4115, 0.8525, 0.7662], ["O", "2a", 0.4204, 0.8346, 0.1242], ["O", "2a", 0.4284, 0.5913, 0.5847]], "relaxed_in": "r²SCAN", "starting_structure": "a guess, made by putting other elements into another crystal's structure, and relaxing or resizing it with learned potentials"}, "values": {"band_gap_eV": 1.92, "gap_type": "direct", "valence_top_at": "Γ", "conduction_bottom_at": "Γ", "least_direct_gap_eV": 1.92, "sizes_of_the_largest_moments_within_atomic_spheres_μB": {"Nb": 0.5}}, "ground_state": {"method": "r²SCAN", "program": "dft", "energy_above_hull_meV_per_atom": 16, "band_gap_eV": 0.53, "magnetic_order": "ferromagnetic", "kind_of_order_is_decided_in_this_method": false}, "notes_on_the_results": {"notes": ["Both edges belong to the majority spin.", "HSE06 can hold up moments and open a false gap in a compound of a 4d or 5d metal that is really a metal, as many ruthenates and molybdates are.", "The remaining notes are on the crystal's structure and ground state.", "The magnetic order is undecided, since the lowest states are too close to rank with confidence.", "The gap depends on the order: in r²SCAN and on the same k-points, another state, with opposed spins and no net moment, has a gap that is 0.11 eV wider."]}, "run_times": {"this_property": ["HSE06 single point with band energies (20 atoms, 36 k-points, bands at 7 k-points, spin-polarised): 2.1 min on 16 vCPUs (AMD EPYC)."]}}